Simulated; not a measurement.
{"formula": "NpBr6Cl", "space_group": "C2/m", "property": "relaxed structure and formation energy", "method": {"name": "r²SCAN+rVV10", "program": "dft", "known_error": "On compounds of Pa to Cm in our tests, with or without rVV10, it missed over 50 measured formation enthalpies by 0.07 to 0.08 eV per atom and 147 volumes by 2.2% on average."}, "notes": ["A learned potential took the relaxation's first steps, and DFT finished it. No distortion of lower symmetry was looked for, except any that an order of spins or orbitals brings, so the crystal may be unstable against one.", "The values with spin–orbit coupling rest on a further run, with no atom moved and the spins started along c. All the others leave it out. With Pa to Cm we haven't tested the coupling's effect on the formation energy against measurement, and it can differ much between functionals and between programs.", "The hull is built from a list of measured and predicted phases of these elements, in the same method. Most of those were relaxed by a learned potential and then loosely by DFT, which in a few left the potential's cell as it was.", "In our tests the cohesive energies of Th to Cm missed by up to 1 eV per atom.", "A label such as Br1 counts that element's sites, in the structure's order.", "The formation energy is relative to α-Np, solid Br₂ and Cl₂ molecules.", "Our list of phases has no other structure of this formula, so none was compared.", "A partly filled 5f shell has several states in r²SCAN, and a calculation can end in one that is up to 0.1 eV per atom above the lowest, with another gap and another ranking of the magnetic orders.", "The moments on neptunium are the spins alone, without the orbital moment, which opposes the spin and is usually as large or larger. The real moments on neptunium, and their order, may be quite different, or they may vanish.", "Neptunium has no stable isotope, so this crystal is radioactive.", "r²SCAN+rVV10 can choose the wrong magnetic order, or give one to a crystal that really has none."], "values": {"formation_energy_eV_per_atom": -0.989, "energy_above_hull_meV_per_atom": 102, "cohesive_energy_eV_per_atom": 2.88, "band_gap_eV": 0.89, "gap_is_direct": true, "least_direct_gap_eV": 0.89, "density_g_per_cm3": 4.09, "volume_Å3_per_atom": 38.2, "magnetic_order": "antiferromagnetic", "kind_of_order_is_decided_in_this_method": true, "net_moment_μB_per_formula_unit": 0.0, "formation_energy_with_spin_orbit_eV_per_atom": -1.003, "band_gap_with_spin_orbit_eV": 0.88, "dimensions_of_bonding": 1, "is_polar": false, "nearest_neighbours_Å": {"Br–Br": 2.32, "Np–Br": 2.62, "Np–Cl": 2.66}, "neighbours": {"Np": "4 Br at 2.62 Å and 2 Cl at 2.66 Å [NpBr₄Cl₂ octahedron]", "Br1": "1 Br at 2.32 Å", "Br2": "1 Np at 2.62 Å", "Cl": "2 Np at 2.66 Å (180° apart)"}, "lowest_mixture_of_other_formulas": [{"formula": "NpBr4", "space_group": "I4_1/a", "share_of_atoms": 0.469, "formation_energy_eV_per_atom": -1.599, "structure_is_by_analogy": true}, {"formula": "Br2", "share_of_atoms": 0.375}, {"formula": "NpCl4", "space_group": "I4_1/a", "share_of_atoms": 0.156, "formation_energy_eV_per_atom": -2.186, "structure_is_by_analogy": true}], "energy_above_that_mixture_meV_per_atom": 102}, "structure": {"cell": {"a": 12.427, "b": 10.212, "c": 5.328, "beta": 115.31}, "sites": [["Np", "2a", 0, 0, 0], ["Br", "4i", 0.469, 0, 0.677], ["Br", "8j", 0.1642, 0.182, 0.1614], ["Cl", "2c", 0, 0, 0.5]], "relaxed_in": "r²SCAN+rVV10", "before_relaxation": {"source": "a calculated one from the Alexandria database", "space_group": "C2/m", "cell": {"a": 13.554, "b": 11.33, "c": 5.272, "beta": 112.56}, "sites": [["Np", "2a", 0, 0, 0], ["Br", "4i", 0.4704, 0, 0.6834], ["Br", "8j", 0.149, 0.1646, 0.1462], ["Cl", "2c", 0, 0, 0.5]]}}, "notes_on_the_results": {"notes": ["Through its 4 Br and 2 Cl, Np shares corners with 2 Np (Np–Cl–Np 180°).", "The strongest bonds, judged by their lengths, form chains and separate Br₂ groups, and the shortest contact between those is Br–Br at 3.19 Å. That joins two of one kind of part, and not parts of different kinds.", "The NpCl₄ in the mixture lies 5 meV per atom below a measured form, which is in space group I4_1/amd (COD 4031207).", "Its gap is called direct or indirect in the zone of the magnetic cell, which is 4 times as large as the crystal's primitive cell and folds its bands. r²SCAN puts the filled 5f levels of neptunium too high and the empty ones too low, so the real gap may be much wider than r²SCAN's, as it was by 1.5 to 2 eV in our tests of three dioxides."]}, "run_times": {"relaxation_and_ground_state": ["The learned potential PET-OMat, first guess at the structure, which DFT may not use (8 atoms): 7 s on 4 vCPUs (AMD EPYC).", "r²SCAN+rVV10 single point, 7 runs (8 atoms): from 50 s (36 k-points, light settings) to 5.8 min (24 k-points, spin-polarised) on 4 vCPUs (Intel Xeon), summing to 14 min.", "r²SCAN+rVV10 single point, 14 runs (spin-polarised): from 20 s (8 atoms, 80 k-points, light settings) to 9.7 min (32 atoms, 20 k-points, light settings) on 16 vCPUs, summing to 28 min.", "r²SCAN+rVV10 relaxation, 5 runs (spin-polarised): from 70 s (8 atoms, 75 k-points, 2 steps) to 6.8 min (8 atoms, 120 k-points, 16 steps) on 16 vCPUs (Intel Xeon), summing to 18 min.", "r²SCAN+rVV10 relaxation (32 atoms, 40 k-points, spin-polarised, 4 steps): 32 min on 32 vCPUs (Intel Xeon).", "r²SCAN+rVV10 relaxation, with its SCF unconverged (32 atoms, 40 k-points, spin-polarised): 22 min on 16 vCPUs (Intel Xeon).", "r²SCAN+rVV10 single point with band energies, with its SCF unconverged, 2 runs (32 atoms, 40 k-points, spin-polarised): 11 min (bands at 95 k-points) and 25 min (bands at 38 k-points) on 16 vCPUs.", "r²SCAN+rVV10 single point with band energies, 3 runs (32 atoms, spin-polarised): from 9.4 min (40 k-points, bands at 38 k-points) to 13 min (40 k-points, bands at 95 k-points) on 16 vCPUs (Intel Xeon), summing to 36 min.", "r²SCAN+rVV10+SOC single point with band energies (32 atoms, 16 k-points, bands at 12 k-points): 59 min on 32 vCPUs (Intel Xeon).", "Together these used 87 vCPU-hours."]}}